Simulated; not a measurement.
{"formula": "P2S7", "space_group": "P-1", "property": "Seebeck coefficient against doping and temperature", "of": {"carriers": "holes"}, "method": {"name": "Boltzmann equation at a constant relaxation time, on HSE06's bands with spin–orbit coupling, as our own script fitted them to its levels and r²SCAN's", "program": "The DFT code and BoltzTraP2 26.3.1", "known_error": "In our only tests with gaps over 1 eV in r²SCAN, on three oxides and TiCoSb, whose gaps reach 2.2 eV, it fell short of all 14 measured coefficients, typically by a third. Our checks add no k-points between the lines that a note describes, so a value can occasionally be off by several times what they show, above all where many bands cross near an edge, as in a supercell."}, "notes": ["Each mass is that of one parabolic band with as many holes and the same conductivity or Seebeck coefficient.", "The values without an axis are for grains of all orientations side by side. In so low a symmetry the axes are the conductivity's principal ones, which are found anew at each doping and temperature.", "While one sign of carrier conducts, the coefficient depends on how the relaxation time changes with energy, and not on its length. The second set of values has scattering in proportion to the density of states, which in doped crystals missed measurements by more, nearly always falling short, and sometimes had the wrong sign.", "The highest power factor is sought among the dopings of 10¹⁷ to 10²¹ per cm³ that give the coefficient the carriers' own sign, and leave the Fermi level within 0.5 eV of the gap.", "Doping only moves the Fermi level in the static crystal's bands, which is crude at 10²¹ per cm³. Phonon drag and polarons are left out, and whether the crystal can be so doped or so heated isn't calculated.", "The remaining notes are on the crystal's structure and ground state.", "The gap in r²SCAN+rVV10 is typically 20 to 30% too narrow, by our tests."], "structure": {"cell": {"a": 6.018, "b": 6.497, "c": 11.102, "alpha": 82.86, "beta": 89.82, "gamma": 85.2}, "sites": [["P", "2i", 0.0546, 0.1703, 0.0644], ["P", "2i", 0.3698, 0.198, 0.5056], ["S", "2i", 0.1567, 0.8474, 0.087], ["S", "2i", 0.1489, 0.7716, 0.7863], ["S", "2i", 0.2426, 0.2507, 0.6774], ["S", "2i", 0.2836, 0.3618, 0.0487], ["S", "2i", 0.2728, 0.4318, 0.3891], ["S", "2i", 0.2834, 0.9, 0.472], ["S", "2i", 0.3747, 0.9915, 0.7872]], "relaxed_in": "r²SCAN+rVV10", "starting_structure": "a calculated one from the Materials Project"}, "values": {"net_doping_per_cm3": [1e+18, 1e+19, 1e+20, 1e+21], "seebeck_coefficient_microvolt_per_K": {"300 K": [619, 422, 227, 62], "600 K": [698, 500, 303, 122], "900 K": [749, 551, 354, 166]}, "seebeck_coefficient_with_scattering_by_density_of_states_microvolt_per_K": {"300 K": [578, 381, 189, 26], "600 K": [653, 454, 257, 69], "900 K": [698, 500, 302, 110]}, "seebeck_coefficient_by_axis_microvolt_per_K": {"best conducting": {"300 K": [625, 427, 232, 57], "600 K": [694, 496, 298, 110], "900 K": [739, 540, 343, 152]}, "second": {"300 K": [577, 379, 188, 119], "600 K": [724, 526, 335, 188], "900 K": [799, 600, 404, 220]}, "third": {"300 K": [610, 412, 214, 63], "600 K": [710, 511, 316, 163], "900 K": [786, 588, 392, 215]}}, "conductivity_over_relaxation_time_1e18_per_ohm_m_s": {"300 K": [0.015, 0.15, 1.4, 10], "600 K": [0.011, 0.11, 1.1, 8.3], "900 K": [0.0081, 0.08, 0.79, 6.6]}, "conductivity_over_relaxation_time_by_axis_1e18_per_ohm_m_s": {"best conducting": {"300 K": [0.036, 0.36, 3.6, 27], "600 K": [0.027, 0.27, 2.7, 21], "900 K": [0.02, 0.2, 1.9, 16]}, "second": {"300 K": [0.0044, 0.044, 0.38, 2.1], "600 K": [0.0029, 0.029, 0.28, 2.6], "900 K": [0.0026, 0.026, 0.26, 2.5]}, "third": {"300 K": [0.0033, 0.033, 0.32, 1.7], "600 K": [0.0024, 0.024, 0.23, 1.9], "900 K": [0.002, 0.02, 0.2, 1.8]}}, "fermi_level_below_the_valence_band_top_eV": {"300 K": [-0.13, -0.07, 0.0, 0.11], "600 K": [-0.31, -0.19, -0.07, 0.08], "900 K": [-0.52, -0.34, -0.16, 0.04]}, "conductivity_mass_in_electron_masses": {"300 K": [1.9, 1.9, 2.0, 2.8], "600 K": [2.6, 2.6, 2.7, 3.4], "900 K": [3.5, 3.5, 3.6, 4.2]}, "seebeck_mass_in_electron_masses": {"300 K": [2.7, 2.7, 2.6, 2.1], "600 K": [2.4, 2.4, 2.4, 2.3], "900 K": [2.4, 2.4, 2.4, 2.4]}, "highest_power_factor_over_relaxation_time_1e10_W_per_m_K2_s": {"300 K": 8.0, "600 K": 14, "900 K": 18}, "doping_at_that_power_factor_per_cm3": {"300 K": 2e+20, "600 K": 5e+20, "900 K": 8e+20}, "seebeck_coefficient_at_that_power_factor_microvolt_per_K": {"300 K": 168, "600 K": 177, "900 K": 180}, "gap_of_these_bands_eV": 2.73}, "ground_state": {"method": "r²SCAN+rVV10", "program": "dft", "energy_above_hull_meV_per_atom": 0, "magnetic_order": "none"}, "notes_on_the_results": {"notes": ["The bands are r²SCAN's, corrected by a fit to HSE06's own levels at 45 k-points. Near the edges the fit misses a point that is left out of it by about 4 meV, on average.", "The bands have a gap of 2.73 eV, against a gap of 2.04 eV in r²SCAN with spin–orbit coupling.", "Within 0.3 eV of their top, the valence bands have maxima at the zone-boundary point k = (0, 0, 0.5) (one valley), at the zone-boundary point k = (0.5, 0, −0.5) (one valley, 0.13 eV lower), at a point near k = (0.3, 0.08, −0.25) (2 valleys, 0.28 eV lower) and at a point near k = (−0.18, 0.42, 0.58) (2 valleys, 0.30 eV lower). Here k is in the reciprocal axes of the conventional cell. Valleys with a barrier of under 15 meV between them count as one. Where two bands cross, the interpolation can make the crossing look like a valley.", "The sums count the calculated bands' states within 1.2 eV of the band edges, with BoltzTraP2's limit on the Fermi function's argument (fd._FD_XMAX) set to 60. For the second set, our script finds the mean squared velocity at each energy in bins of 0.005 meV, on up to eight randomly shifted k-meshes.", "BoltzTraP2 interpolated the bands from 1,419 k-points that symmetry leaves distinct, and misses further points near the edges by about 1 meV. The crystal's lattice planes lie up to 11.0 Å apart, so each k-point near a band edge was put on a line of 16 across the zone, at right angles to those planes. As a check, the sums were repeated with lines of half as many, and with a Fourier series that is smoother from one line to the next, each time with other random shifts. That changes the given tables of Seebeck coefficients and conductivities by 3% or less, with a coefficient's size taken as at least 86 μV/K and at most 500."]}, "run_times": {"this_property": ["r²SCAN single point (18 atoms, 24 k-points): 8 s on 4 vCPUs (AMD EPYC).", "r²SCAN single point (18 atoms, 100 k-points): 7 s on 16 vCPUs (AMD EPYC).", "r²SCAN single point with band energies, 3 runs (18 atoms, 24 k-points): from 5 s (bands at 15 k-points) to 11 s (bands at 131 k-points) on 16 vCPUs (AMD EPYC), summing to 22 s.", "r²SCAN+SOC single point with band energies, 6 runs (18 atoms, 24 k-points): from 12 s (bands at 6 k-points) to 65 s (bands at 121 k-points) on 16 vCPUs (AMD EPYC), summing to 3.2 min.", "Gaussian-process model of a hybrid's correction to the bands, 3 runs: 2 to 3 s each on 4 vCPUs (Intel Xeon), summing to 7 s.", "HSE06+SOC single point with band energies, 2 runs (18 atoms, 8 k-points, light settings): 1.7 min (bands at 17 k-points) and 2.2 min (bands at 22 k-points) on 16 vCPUs (AMD EPYC).", "r²SCAN+SOC single point with band energies, 9 runs (18 atoms, 24 k-points): from 72 s to 7.6 min (both of those: bands at 126 k-points) on 16 vCPUs (Intel Xeon), summing to 29 min.", "BoltzTraP2, band interpolation and Boltzmann transport, 3 runs (18 atoms, 14 bands): from 14 s (711 irreducible k-points) to 34 s (1,419 irreducible k-points) on 4 vCPUs (Intel Xeon), summing to 69 s.", "BoltzTraP2, band interpolation and search for valleys (18 atoms, 14 bands, 293 irreducible k-points): 2 s on 4 vCPUs (Intel Xeon).", "Together these used 9.9 vCPU-hours."]}}